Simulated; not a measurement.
{"formula": "MgZnSn2As4", "space_group": "I-4", "property": "point defect", "of": {"defect": "Sb on Sn's site", "site": ["Sn", "2b", 0, 0, 0.5]}, "method": {"name": "HSE06 supercell at one k-point, with the atoms held where r²SCAN+rVV10 left them after a search in PBEsol, and corrected for its size", "program": "VASP 6.6.1, with our DFT code for the band gap and the permittivities, and pydefect 0.10.1 for the correction", "known_error": "Twenty donors' levels were 0.13 eV from measured ones on average, but the eight deeper than 0.1 eV were 0.3 off and the worst 1.2."}, "notes": ["Only the nearest neighbours are listed, so longer bonds may be left out.", "A shallow level's depth isn't the hybrid's own, since the model takes its mass and permittivity from the study in r²SCAN."], "caution": "Some of these results are doubtful; see the notes after them.", "values": {"host_band_gap_eV": 0.97, "stable_charges": [1, 0], "transition_levels": [{"charges": "+1/0", "above_valence_band_eV": 0.97, "below_conduction_band_eV": 0.0, "kind": "shallow donor"}]}, "structure": {"cell": {"a": 5.942, "c": 11.848}, "sites": [["Mg", "2a", 0, 0, 0], ["Zn", "2c", 0, 0.5, 0.25], ["Sn", "2b", 0, 0, 0.5], ["Sn", "2d", 0, 0.5, 0.75], ["As", "8g", 0.2376, 0.2593, 0.1288]], "relaxed_in": "r²SCAN+rVV10", "starting_structure": "a calculated one from the Open Quantum Materials Database"}, "ground_state": {"method": "r²SCAN+rVV10", "program": "our DFT code", "energy_above_hull_meV_per_atom": 8, "magnetic_order": "none"}, "notes_on_the_results": {"notes": ["Charges from +1 to −1 were calculated, in a supercell of 48 atoms whose images lie 11.1 Å apart. There, at one mean-value k-point, away from Γ, VASP relaxed ten defect structures with PBEsol, and then, with r²SCAN+rVV10, the best at each charge that the defect held. A relaxation stops, often at its first step in the second functional, once it is predicted to gain under 4 meV more in the first or 8 meV in the second, and that gain is counted. One that runs out of steps may have up to 50 meV left. The size correction (after Kumagai and Oba) uses a static permittivity of 13.6 to 14.1 by axis. Of two sites it is on the one that is lowest at a charge of +1, by 0.08 eV in PBEsol. Its other charges were started only there, and on another site its levels may differ.", "VASP then ran HSE06 on two of the defect's structures and on the perfect cell, with the atoms held. Those are the states that were stable in r²SCAN or might become so, and the hybrid hasn't tested any other charge. The valence-band top is the perfect cell's highest level, moved by r²SCAN's step from its k-point to the true top, and the gap of 1.0 eV is HSE06's by our DFT code. These values leave out spin–orbit coupling, which narrows the ground state's gap by 0.08 eV.", "As the Fermi level rises through the gap, the defect's charge goes from +1 to 0. (+1/0) is shallow: no deeper state of its electron was found, and a hydrogen-like model with a calculated band mass of 0.081 free-electron masses binds it by under 0.01 eV. No negative state was found to be stable in the gap.", "Counting from the valence-band top, the study from r²SCAN+rVV10's energies, in the same gap, has (+1/0) shallow, under 0.01 eV from the conduction-band bottom by a hydrogen-like model.", "At a charge of +1, it has 4 As at 2.62 Å, where Sn had 4 As at 2.61 Å.", "The remaining notes are on the crystal's structure and ground state.", "At its size, the gap in r²SCAN+rVV10 is typically 20 to 40% too narrow, by our tests, and can be under half the real one."]}, "run_times": {"this_property": ["Our DFT code, r²SCAN single point, 2 runs (8 atoms): 8 s (4×4×4 k-mesh) and 13 s (200 k-points) on 4 vCPUs.", "Our DFT code, r²SCAN single point with band energies, 3 runs (8 atoms): from 9 s (5×5×5 k-mesh, bands at 4 k-points) to 29 s (128 k-points, bands at 97 k-points) on 4 vCPUs (AMD EPYC), summing to 49 s.", "Our DFT code, HSE06 single point with band energies (8 atoms, 75 k-points, bands at 1 k-point): 51 s on 16 vCPUs (AMD EPYC).", "Our DFT code, r²SCAN DFPT Γ-point phonons, permittivity and Born charges with their ground state (8 atoms, 200 k-points, further k-points of its own for the field's response): 2.3 min on 16 vCPUs (AMD EPYC).", "pydefect, finite-size charge corrections, 14 runs: 2 to 4 s each on 4 vCPUs, summing to 34 s.", "Its runs, timed or not, include those on the perfect crystal, and the semilocal search for the defect's structures."]}}